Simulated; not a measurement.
{"material": "MgGa₂ on GaN(0001)", "family": "contacts to nitride semiconductors", "design": {"semiconductor": "GaN", "face": "(0001)", "contact": "MgGa2"}, "name": "MgGa₂ on GaN(0001)", "semiconductor": "GaN", "semiconductor_face": "(0001)", "contact": "MgGa2", "contact_structure": "relaxed from COD 1523559", "contact_space_group": "P6_3/mmc", "spin": "none, so any magnetic order is left out", "terminating_element": null, "segregated_element": null, "method": "Periodic cells of alternating semiconductor and contact, each with two interfaces and its own orientation of the contact, which takes the strain. The learned potential PET-MAD chose each cell's endings and arrangement. Our DFT code then relaxed all but the semiconductor's middle in r²SCAN (PAW, 480 eV). A barrier joins r²SCAN's Fermi level to the bulk's HSE06 band edges through the electrostatic potential in that middle, with spin–orbit coupling in the valence edge. It is the named face's, and the interface energy is the mean of that face's and the opposite one's. The interface energy is against the bulk semiconductor and the strained contact, whose strain energy is the learned potential's, at the chemical potentials given, which are in the middle of any range that is left free, and against the pure element for any added atoms. That with no reservoir has each cell at the potentials that favour it least, of those that the two crystals allow. A relaxation has settled once its forces are under 0.12 eV/Å and the next step promises under 0.03 eV, or once they are under 0.35 eV/Å and two steps have gained under 0.03 eV.", "check_against_measurements": {"summary": "This method failed its comparison with measurements on such contacts. Against published electron barriers of 13 contacts on GaN and AlN, it was 1.16 eV off (root mean square), though studies of n-type and p-type layers differ by more than that among themselves. Within one study, the difference between two contacts was 1.00 eV off, which is worse than the 0.42 eV of predicting none. AlGaN₂, BN, most compounds and interface energies are unchecked. That comparison came before the search was made to favour stoichiometric faces, and a rerun of most of its cases was still worse than predicting none. The calculated gaps of GaN and AlN are 3.15 and 5.61 eV, against a measured 3.43 (Liu et al., MRS Proceedings) and 6.02 (Physical Review B 82, 075208, 2010). So these values are this method's, and aren't known to be a real contact's.", "properties": {}}, "notes": ["on this polar face the barrier is rough, as the potential's slope in the semiconductor's middle is followed in a straight line to the face", "every interface is clean and at 0 K; the search lets the outer 3 to 4 Å of each crystal mix, which for a reactive metal can take up most or all of the contact, as that may be only 11 Å thick", "the search is short and can miss the lowest arrangement, and the barriers have no image lowering or band bending", "the k-mesh is shifted to leave out the zone's centre, so states at a band's very edge aren't sampled; a negative barrier means that the Fermi level lies in the band, and its size is rough", "VASP supplied the band edges' small steps from the k-mesh to the true extrema, and the spin–orbit shift", "in choosing the cells, any more or less N than a stoichiometric face has was priced at whichever end of the semiconductor's range of chemical potentials favours it least", "the search could add or remove outer atoms, so the element that meets the contact needn't be the one that usually ends this face"], "electron_barrier_eV": 0.84, "hole_barrier_eV": 2.32, "hse06_band_gap_eV": 3.15, "interface_energy_J_per_m2": 0.97, "interface_energy_with_no_reservoir_J_per_m2": 1.14, "values_are": "means over the cells", "cells_without_a_result": 0, "barrier_standard_error_eV": 0.4, "barrier_standard_error_is": "from these cells' scatter", "chemical_potentials_against_the_elements_eV": {"Ga": -0.11, "N": -1.2, "Mg": -0.22}, "cells": [{"contact_face": "(10-10)", "contact_strains_percent": [5.1, -1.4], "area_angstrom2": 61.6, "formula": "Ga86Mg17N63", "electron_barrier_eV": 1.24, "hole_barrier_eV": 1.91, "interface_energy_J_per_m2": 0.93, "rough_electron_barrier_at_the_opposite_face_eV": 0.33, "k_mesh": [4, 4, 1], "largest_force_eV_per_angstrom": 0.104, "relaxation_settled": true, "thickest_mixed_layer_angstrom": 0.1, "contact_atoms": 41, "contact_atoms_over_3.6_angstrom_from_the_semiconductors": 26, "structure_from_the_learned_potential": {"lattice_angstrom": [[-1.594, 8.284, 0.0], [-6.377, -5.523, 0.0], [2.612, 2.0, 36.067]], "species": ["Ga", "Ga", "Ga", "Ga", "Ga", "Ga", "Ga", "Ga", "Mg", "Mg", "Mg", "Mg", "Mg", "N", "N", "N", "N", "N", "N", "N", "Ga", "Ga", "Ga", "Ga", "Ga", "Ga", "Ga", "N", "N", "N", "N", "N", "N", "N", "Ga", "Ga", "Ga", "Ga", "Ga", "Ga", "Ga", "N", "N", "N", "N", "N", "N", "N", "Ga", "Ga", "Ga", "Ga", "Ga", "Ga", "Ga", "N", "N", "N", "N", "N", "N", "N", "Ga", "Ga", "Ga", "Ga", "Ga", "Ga", "Ga", "N", "N", "N", "N", "N", "N", "N", "Ga", "Ga", "Ga", "Ga", "Ga", "Ga", "Ga", "N", "N", "N", "N", "N", "N", "N", "Ga", "Ga", "Ga", "Ga", "Ga", "Ga", "Ga", "N", "N", "N", "N", "N", "N", "N", "Ga", "Ga", "Ga", "Ga", "Ga", "Ga", "Ga", "N", "N", "Ga", "N", "Ga", "Ga", "N", "N", "N", "Ga", "N", "Ga", "Ga", "Ga", "Ga", "N", "N", "Ga", "N", "N", "Ga", "Ga", "N", "Ga", "N", "Mg", "N", "Ga", "Mg", "Mg", "Mg", "Ga", "Ga", "Ga", "Ga", "Ga", "Ga", "Ga", "Ga", "Mg", "Mg", "Mg", "Mg", "Ga", "Ga", "Ga", "Ga", "Ga", "Ga", "Ga", "Ga", "Mg", "Mg", "Mg", "Mg"], "cartesian_positions_angstrom": [[-4.583, 0.848, -15.247], [-1.708, 3.552, -14.738], [-2.831, -1.014, -14.847], [-6.281, -3.717, -14.28], [-5.429, 5.008, -14.437], [-1.952, 7.659, -14.313], [-6.813, 0.17, -14.122], [-4.047, 2.99, -14.02], [-3.104, 5.49, -12.832], [-1.564, 0.938, -12.12], [-6.375, -1.856, -12.106], [-4.82, 0.924, -12.14], [-6.365, 3.67, -12.081], [-3.174, 0.117, -10.862], [-4.83, -2.8, -10.767], [-1.526, 2.741, -10.782], [-4.901, 2.715, -10.765], [-3.179, 5.518, -10.767], [-6.384, -5.451, -10.754], [-6.281, -0.072, -10.762], [-1.594, -0.936, -10.108], [-4.76, 4.612, -10.088], [-1.6, 4.613, -10.082], [-3.205, 1.945, -10.056], [-4.673, -0.958, -10.038], [-6.462, 1.772, -10.01], [-6.373, -3.676, -9.897], [-1.599, -0.914, -8.151], [-4.779, 4.598, -8.137], [-1.587, 4.604, -8.133], [-3.19, 1.865, -8.123], [-4.746, -0.928, -8.109], [-6.399, 1.822, -8.089], [-6.375, -3.677, -8.009], [-3.186, 5.527, -7.479], [-4.796, 2.764, -7.467], [-3.171, 0.018, -7.465], [-6.364, -0.021, -7.461], [-0.015, -0.017, -7.432], [-4.754, -2.76, -7.432], [-1.606, 2.782, -7.433], [-4.773, -2.76, -5.5], [-6.372, -0.007, -5.518], [-3.183, 0.006, -5.522], [-4.786, 2.762, -5.522], [-0.004, -0.007, -5.499], [-1.599, 2.768, -5.5], [-3.187, 5.525, -5.53], [-6.376, -3.68, -4.863], [-1.594, 4.609, -4.862], [-4.776, -0.917, -4.862], [-6.375, 1.837, -4.864], [-1.598, -0.923, -4.86], [-3.192, 1.844, -4.862], [-4.775, 4.6, -4.862], [-6.377, -3.682, -2.917], [-1.594, 4.602, -2.917], [-4.783, -0.92, -2.917], [-6.377, 1.841, -2.917], [-1.594, -0.92, -2.917], [-3.188, 1.841, -2.917], [-4.783, 4.602, -2.917], [-4.783, -2.761, -2.277], [-6.377, 0.0, -2.277], [-3.188, 0.0, -2.277], [-4.783, 2.761, -2.277], [0.0, 0.0, -2.277], [-1.594, 2.761, -2.277], [-3.188, 5.522, -2.277], [-4.783, -2.761, -0.32], [-6.377, 0.0, -0.32], [-3.188, 0.0, -0.32], [-4.783, 2.761, -0.32], [0.0, 0.0, -0.32], [-1.594, 2.761, -0.32], [-3.188, 5.522, -0.32], [-6.377, -3.682, 0.32], [-1.594, 4.602, 0.32], [-4.783, -0.92, 0.32], [-6.377, 1.841, 0.32], [-1.594, -0.92, 0.32], [-3.188, 1.841, 0.32], [-4.783, 4.602, 0.32], [-6.377, -3.682, 2.277], [-1.594, 4.602, 2.277], [-4.783, -0.92, 2.277], [-6.377, 1.841, 2.277], [-1.594, -0.92, 2.277], [-3.188, 1.841, 2.277], [-4.783, 4.602, 2.277], [-4.783, -2.761, 2.917], [-6.377, 0.0, 2.917], [-3.188, 0.0, 2.917], [-4.783, 2.761, 2.917], [0.0, 0.0, 2.917], [-1.594, 2.761, 2.917], [-3.188, 5.522, 2.917], [-4.781, -2.765, 4.876], [-6.376, -0.003, 4.884], [-3.188, 0.003, 4.874], [-4.781, 2.759, 4.877], [-0.002, -0.003, 4.879], [-1.598, 2.757, 4.884], [-3.194, 5.521, 4.884], [-6.374, -3.682, 5.5], [-1.6, 4.6, 5.495], [-4.772, -0.925, 5.494], [-6.374, 1.846, 5.496], [-1.598, -0.917, 5.5], [-3.195, 1.837, 5.509], [-4.789, 4.595, 5.509], [-6.37, 1.851, 7.464], [-4.763, -0.925, 7.453], [-3.19, -0.003, 8.124], [-6.372, -3.683, 7.462], [-3.213, 5.531, 8.057], [-4.786, 2.757, 8.126], [-1.602, 4.6, 7.474], [-1.608, -0.917, 7.467], [-3.203, 1.832, 7.485], [-6.353, 0.001, 8.013], [-4.797, 4.588, 7.487], [-1.595, 2.736, 8.066], [-7.978, 2.76, 8.087], [-4.793, -2.751, 8.121], [-1.57, 4.597, 10.372], [-7.987, 2.708, 10.014], [-6.346, -0.018, 9.983], [-1.551, -0.927, 10.731], [-1.629, 2.774, 10.026], [-4.754, -2.696, 10.064], [-4.844, 4.646, 10.715], [-3.136, 1.866, 10.751], [-3.209, 5.511, 10.075], [-6.463, 1.78, 10.644], [-4.809, 2.743, 10.182], [-6.373, -3.695, 10.775], [-3.176, 0.021, 10.13], [-4.781, -0.904, 10.761], [-3.017, 5.006, 12.909], [-2.4, -0.422, 13.38], [-5.125, 2.633, 12.925], [-7.674, 1.573, 13.02], [-5.322, -0.55, 13.286], [-2.217, 2.373, 13.371], [-4.047, -2.915, 13.285], [-7.639, 3.988, 13.994], [-0.929, 4.347, 14.754], [-4.081, 1.115, 14.877], [-2.716, 6.249, 15.34], [-1.457, 1.402, 16.038], [-4.154, -1.587, 15.803], [-4.152, 3.776, 15.53], [-6.585, 1.549, 16.194], [-6.765, -1.757, 17.232], [-3.808, 0.884, 17.405], [-5.154, -3.969, 16.937], [-1.891, -0.989, 17.545], [-2.664, 3.068, 18.146], [-5.831, 0.135, 18.692], [-4.479, 5.019, 17.968], [-7.858, 2.73, 18.74], [-2.868, 0.284, 19.976], [-5.227, -2.621, 19.589], [-5.158, 2.74, 19.409], [-2.101, 5.478, 19.385]]}, "structure_relaxed_in_r2scan": {"lattice_angstrom": [[-1.594, 8.284, 0.0], [-6.377, -5.523, 0.0], [2.663, 1.839, 36.201]], "species": ["Ga", "Ga", "Ga", "Ga", "Ga", "Ga", "Ga", "Ga", "Mg", "Mg", "Mg", "Mg", "Mg", "N", "N", "N", "N", "N", "N", "N", "Ga", "Ga", "Ga", "Ga", "Ga", "Ga", "Ga", "N", "N", "N", "N", "N", "N", "N", "Ga", "Ga", "Ga", "Ga", "Ga", "Ga", "Ga", "N", "N", "N", "N", "N", "N", "N", "Ga", "Ga", "Ga", "Ga", "Ga", "Ga", "Ga", "N", "N", "N", "N", "N", "N", "N", "Ga", "Ga", "Ga", "Ga", "Ga", "Ga", "Ga", "N", "N", "N", "N", "N", "N", "N", "Ga", "Ga", "Ga", "Ga", "Ga", "Ga", "Ga", "N", "N", "N", "N", "N", "N", "N", "Ga", "Ga", "Ga", "Ga", "Ga", "Ga", "Ga", "N", "N", "N", "N", "N", "N", "N", "Ga", "Ga", "Ga", "Ga", "Ga", "Ga", "Ga", "N", "N", "Ga", "N", "Ga", "Ga", "N", "N", "N", "Ga", "N", "Ga", "Ga", "Ga", "Ga", "N", "N", "Ga", "N", "N", "Ga", "Ga", "N", "Ga", "N", "Mg", "N", "Ga", "Mg", "Mg", "Mg", "Ga", "Ga", "Ga", "Ga", "Ga", "Ga", "Ga", "Ga", "Mg", "Mg", "Mg", "Mg", "Ga", "Ga", "Ga", "Ga", "Ga", "Ga", "Ga", "Ga", "Mg", "Mg", "Mg", "Mg"], "cartesian_positions_angstrom": [[-4.48, 0.787, -15.202], [-1.617, 3.592, -14.73], [-2.759, -1.125, -14.856], [-6.228, -3.738, -14.33], [-5.369, 4.93, -14.462], [-1.895, 7.671, -14.262], [-6.747, 0.171, -14.07], [-3.931, 2.91, -14.01], [-3.092, 5.456, -12.833], [-1.609, 0.98, -12.179], [-6.354, -1.868, -12.134], [-4.813, 0.929, -12.142], [-6.394, 3.634, -12.103], [-3.176, 0.115, -10.842], [-4.834, -2.803, -10.755], [-1.529, 2.737, -10.77], [-4.91, 2.71, -10.744], [-3.181, 5.512, -10.76], [-6.385, -5.457, -10.734], [-6.284, -0.076, -10.736], [-1.596, -0.932, -10.126], [-4.769, 4.604, -10.101], [-1.597, 4.608, -10.089], [-3.209, 1.941, -10.055], [-4.68, -0.962, -10.037], [-6.468, 1.767, -10.005], [-6.379, -3.684, -9.908], [-1.602, -0.917, -8.149], [-4.783, 4.596, -8.134], [-1.591, 4.599, -8.126], [-3.192, 1.863, -8.113], [-4.749, -0.931, -8.098], [-6.402, 1.818, -8.074], [-6.378, -3.68, -8.006], [-3.19, 5.525, -7.487], [-4.799, 2.762, -7.471], [-3.172, 0.013, -7.468], [-6.368, -0.025, -7.464], [-0.02, -0.02, -7.438], [-4.757, -2.765, -7.437], [-1.608, 2.778, -7.436], [-4.774, -2.763, -5.497], [-6.372, -0.01, -5.514], [-3.184, 0.006, -5.519], [-4.787, 2.76, -5.519], [-0.006, -0.008, -5.498], [-1.6, 2.766, -5.497], [-3.188, 5.523, -5.528], [-6.378, -3.683, -4.866], [-1.596, 4.607, -4.864], [-4.777, -0.92, -4.865], [-6.377, 1.835, -4.868], [-1.599, -0.924, -4.863], [-3.193, 1.843, -4.864], [-4.776, 4.598, -4.865], [-6.377, -3.682, -2.917], [-1.594, 4.602, -2.917], [-4.783, -0.92, -2.917], [-6.377, 1.841, -2.917], [-1.594, -0.92, -2.917], [-3.188, 1.841, -2.917], [-4.783, 4.602, -2.917], [-4.783, -2.761, -2.277], [-6.377, 0.0, -2.277], [-3.188, 0.0, -2.277], [-4.783, 2.761, -2.277], [0.0, 0.0, -2.277], [-1.594, 2.761, -2.277], [-3.188, 5.522, -2.277], [-4.783, -2.761, -0.32], [-6.377, 0.0, -0.32], [-3.188, 0.0, -0.32], [-4.783, 2.761, -0.32], [0.0, 0.0, -0.32], [-1.594, 2.761, -0.32], [-3.188, 5.522, -0.32], [-6.377, -3.682, 0.32], [-1.594, 4.602, 0.32], [-4.783, -0.92, 0.32], [-6.377, 1.841, 0.32], [-1.594, -0.92, 0.32], [-3.188, 1.841, 0.32], [-4.783, 4.602, 0.32], [-6.377, -3.682, 2.277], [-1.594, 4.602, 2.277], [-4.783, -0.92, 2.277], [-6.377, 1.841, 2.277], [-1.594, -0.92, 2.277], [-3.188, 1.841, 2.277], [-4.783, 4.602, 2.277], [-4.783, -2.761, 2.917], [-6.377, 0.0, 2.917], [-3.188, 0.0, 2.917], [-4.783, 2.761, 2.917], [0.0, 0.0, 2.917], [-1.594, 2.761, 2.917], [-3.188, 5.522, 2.917], [-4.785, -2.742, 4.865], [-6.378, 0.019, 4.867], [-3.19, 0.027, 4.863], [-4.78, 2.779, 4.866], [-0.002, 0.023, 4.87], [-1.6, 2.778, 4.866], [-3.197, 5.543, 4.866], [-6.382, -3.653, 5.515], [-1.601, 4.621, 5.496], [-4.777, -0.899, 5.5], [-6.375, 1.866, 5.502], [-1.603, -0.895, 5.501], [-3.191, 1.863, 5.521], [-4.791, 4.618, 5.508], [-6.371, 1.885, 7.453], [-4.77, -0.875, 7.444], [-3.194, 0.045, 8.127], [-6.386, -3.626, 7.465], [-3.206, 5.564, 8.069], [-4.784, 2.801, 8.12], [-1.606, 4.644, 7.44], [-1.615, -0.876, 7.448], [-3.193, 1.883, 7.484], [-6.376, 0.03, 8.044], [-4.798, 4.628, 7.46], [-1.601, 2.818, 8.13], [-7.983, 2.805, 8.072], [-4.784, -2.706, 8.114], [-1.6, 4.719, 10.654], [-7.99, 2.775, 9.986], [-6.368, 0.033, 9.978], [-1.573, -0.873, 10.696], [-1.641, 2.888, 10.076], [-4.744, -2.634, 10.041], [-4.828, 4.709, 10.704], [-3.139, 1.934, 10.764], [-3.228, 5.581, 10.009], [-6.447, 1.851, 10.599], [-4.802, 2.813, 10.141], [-6.37, -3.622, 10.707], [-3.192, 0.092, 10.117], [-4.808, -0.842, 10.744], [-2.98, 4.714, 13.046], [-2.494, -0.642, 13.331], [-5.22, 2.314, 13.069], [-7.877, 1.388, 12.789], [-5.353, -0.805, 13.325], [-2.241, 2.147, 13.564], [-4.029, -3.158, 13.267], [-7.648, 3.754, 13.954], [-0.898, 4.188, 14.922], [-4.118, 0.81, 15.003], [-2.529, 6.335, 15.251], [-1.353, 1.08, 16.13], [-4.011, -1.918, 15.784], [-3.994, 3.534, 15.627], [-6.501, 1.293, 16.432], [-6.66, -1.99, 17.378], [-3.716, 0.621, 17.512], [-5.099, -4.22, 17.108], [-1.799, -1.32, 17.637], [-2.532, 2.728, 18.291], [-5.74, -0.089, 18.858], [-4.392, 4.727, 18.048], [-7.758, 2.439, 18.883], [-2.741, 0.108, 20.066], [-5.068, -2.846, 19.689], [-5.058, 2.524, 19.561], [-2.054, 5.163, 19.516]]}}, {"contact_face": "(0001)", "contact_strains_percent": [-1.4, -1.4], "area_angstrom2": 61.6, "formula": "Ga94Mg22N63", "electron_barrier_eV": 0.43, "hole_barrier_eV": 2.72, "interface_energy_J_per_m2": 1.01, "rough_electron_barrier_at_the_opposite_face_eV": 0.53, "k_mesh": [4, 4, 1], "largest_force_eV_per_angstrom": 0.055, "relaxation_settled": true, "thickest_mixed_layer_angstrom": 0.3, "contact_atoms": 55, "contact_atoms_over_3.6_angstrom_from_the_semiconductors": 40, "structure_from_the_learned_potential": {"lattice_angstrom": [[-1.594, 8.284, 0.0], [-6.377, -5.523, 0.0], [0.687, -1.159, 40.179]], "species": ["Ga", "Ga", "Ga", "Ga", "Ga", "Mg", "Mg", "Mg", "Mg", "Mg", "N", "N", "N", "N", "N", "N", "N", "Ga", "Ga", "Ga", "Ga", "Ga", "Ga", "Ga", "N", "N", "N", "N", "N", "N", "N", "Ga", "Ga", "Ga", "Ga", "Ga", "Ga", "Ga", "N", "N", "N", "N", "N", "N", "N", "Ga", "Ga", "Ga", "Ga", "Ga", "Ga", "Ga", "N", "N", "N", "N", "N", "N", "N", "Ga", "Ga", "Ga", "Ga", "Ga", "Ga", "Ga", "N", "N", "N", "N", "N", "N", "N", "Ga", "Ga", "Ga", "Ga", "Ga", "Ga", "Ga", "N", "N", "N", "N", "N", "N", "N", "Ga", "Ga", "Ga", "Ga", "Ga", "Ga", "Ga", "N", "N", "N", "N", "N", "N", "N", "Ga", "Ga", "Ga", "Ga", "Ga", "Ga", "Ga", "N", "N", "Ga", "N", "Ga", "Ga", "N", "Ga", "N", "N", "Ga", "Ga", "N", "Ga", "Mg", "N", "N", "N", "N", "Ga", "Ga", "Ga", "Ga", "N", "Mg", "Ga", "N", "N", "Mg", "Mg", "Mg", "Ga", "Ga", "Ga", "Ga", "Ga", "Ga", "Ga", "Ga", "Mg", "Mg", "Mg", "Mg", "Ga", "Ga", "Ga", "Ga", "Ga", "Ga", "Ga", "Ga", "Mg", "Mg", "Mg", "Mg", "Ga", "Ga", "Ga", "Ga", "Ga", "Ga", "Ga", "Ga", "Mg", "Mg", "Mg", "Mg", "Ga", "Ga", "Ga", "Ga"], "cartesian_positions_angstrom": [[-6.806, -5.994, -17.169], [-3.046, -2.633, -14.844], [-7.046, -1.709, -14.026], [-6.246, -5.776, -14.41], [-3.684, 1.544, -14.291], [-3.077, 3.678, -12.252], [-1.569, 1.02, -12.268], [-4.913, 0.801, -12.07], [-3.159, -1.859, -12.121], [-6.428, 3.72, -12.135], [-3.167, -0.036, -10.856], [-3.24, 5.475, -10.812], [-1.679, 2.734, -10.813], [-4.703, -2.819, -10.791], [-4.806, 2.746, -10.857], [-6.379, -5.398, -10.807], [-6.294, 0.047, -10.695], [-1.53, 4.647, -10.158], [-1.519, -0.938, -10.083], [-3.207, 1.814, -10.002], [-6.398, -3.58, -10.034], [-4.803, -0.986, -10.007], [-4.757, 4.561, -9.95], [-6.441, 1.85, -10.01], [-1.577, -0.92, -8.149], [-1.586, 4.606, -8.18], [-3.202, 1.826, -8.099], [-6.381, -3.65, -8.112], [-4.765, -0.941, -8.094], [-4.771, 4.583, -8.055], [-6.387, 1.86, -8.095], [-1.603, 2.787, -7.464], [-3.173, -0.019, -7.45], [-3.158, 5.523, -7.465], [-6.38, -0.004, -7.47], [-0.007, 0.023, -7.451], [-4.779, -2.768, -7.421], [-4.788, 2.745, -7.414], [-4.782, -2.764, -5.498], [-6.375, -0.002, -5.528], [-3.182, -0.005, -5.518], [-4.78, 2.757, -5.491], [-0.004, 0.005, -5.517], [-1.598, 2.767, -5.525], [-3.182, 5.525, -5.525], [-6.382, -3.678, -4.858], [-1.59, 4.605, -4.861], [-4.781, -0.918, -4.861], [-6.381, 1.838, -4.86], [-1.591, -0.922, -4.859], [-3.182, 1.836, -4.859], [-4.775, 4.605, -4.857], [-6.377, -3.682, -2.917], [-1.594, 4.602, -2.917], [-4.783, -0.92, -2.917], [-6.377, 1.841, -2.917], [-1.594, -0.92, -2.917], [-3.188, 1.841, -2.917], [-4.783, 4.602, -2.917], [-4.783, -2.761, -2.277], [-6.377, 0.0, -2.277], [-3.188, 0.0, -2.277], [-4.783, 2.761, -2.277], [0.0, 0.0, -2.277], [-1.594, 2.761, -2.277], [-3.188, 5.522, -2.277], [-4.783, -2.761, -0.32], [-6.377, 0.0, -0.32], [-3.188, 0.0, -0.32], [-4.783, 2.761, -0.32], [0.0, 0.0, -0.32], [-1.594, 2.761, -0.32], [-3.188, 5.522, -0.32], [-6.377, -3.682, 0.32], [-1.594, 4.602, 0.32], [-4.783, -0.92, 0.32], [-6.377, 1.841, 0.32], [-1.594, -0.92, 0.32], [-3.188, 1.841, 0.32], [-4.783, 4.602, 0.32], [-6.377, -3.682, 2.277], [-1.594, 4.602, 2.277], [-4.783, -0.92, 2.277], [-6.377, 1.841, 2.277], [-1.594, -0.92, 2.277], [-3.188, 1.841, 2.277], [-4.783, 4.602, 2.277], [-4.783, -2.761, 2.917], [-6.377, 0.0, 2.917], [-3.188, 0.0, 2.917], [-4.783, 2.761, 2.917], [0.0, 0.0, 2.917], [-1.594, 2.761, 2.917], [-3.188, 5.522, 2.917], [-4.776, -2.771, 4.899], [-6.39, 0.02, 4.932], [-3.182, -0.029, 4.847], [-4.761, 2.758, 4.894], [0.0, 0.002, 4.906], [-1.569, 2.778, 4.845], [-3.225, 5.518, 4.906], [-6.374, -3.673, 5.511], [-1.636, 4.605, 5.446], [-4.775, -0.931, 5.45], [-6.354, 1.895, 5.522], [-1.591, -0.928, 5.52], [-3.156, 1.822, 5.554], [-4.799, 4.573, 5.582], [-6.457, -3.611, 7.491], [-4.893, 4.601, 7.585], [-3.234, 0.339, 7.65], [-6.412, 1.888, 7.564], [-6.476, 0.015, 7.756], [-1.872, 2.651, 7.706], [-1.68, -0.869, 7.539], [-6.448, -5.443, 8.188], [-4.809, -0.83, 7.489], [-1.715, 4.6, 7.502], [-4.935, 2.845, 8.474], [-3.308, 5.549, 8.194], [-3.226, 1.874, 8.852], [-4.886, -2.669, 8.212], [-1.873, -0.762, 10.465], [-6.564, -5.354, 10.08], [-3.368, 5.531, 10.147], [-5.123, 2.946, 10.472], [-4.961, -2.508, 10.175], [-4.971, -0.751, 10.822], [-3.424, 1.983, 10.75], [-1.88, 4.768, 10.995], [-6.755, 2.146, 11.063], [-3.447, 0.155, 11.398], [-6.624, -3.52, 10.923], [-5.005, 4.823, 10.986], [-6.597, 0.161, 11.165], [-1.958, 2.969, 11.516], [-2.807, -0.255, 13.285], [-2.697, 3.173, 13.398], [-6.256, 0.324, 13.28], [-4.901, 5.225, 13.546], [-1.513, 8.16, 13.562], [-3.98, 1.225, 15.401], [-7.085, -1.64, 15.144], [-5.476, 2.891, 14.279], [-4.601, -1.327, 15.081], [-2.512, 5.88, 14.234], [-1.324, 1.404, 15.132], [-5.091, -3.861, 16.266], [-2.126, -1.0, 16.566], [-6.99, 1.03, 16.212], [-3.256, 4.135, 16.268], [-4.581, -1.43, 17.795], [-1.192, 1.359, 17.792], [-4.888, 2.322, 17.703], [-2.272, 5.772, 18.452], [-4.722, 4.86, 18.531], [-0.961, 7.997, 18.66], [-3.377, 0.572, 18.81], [-0.739, 3.92, 17.754], [-5.872, -3.163, 19.799], [-1.611, -1.292, 20.622], [-6.118, 0.191, 19.95], [-2.711, 3.204, 19.849], [-5.018, 4.658, 21.089], [-0.466, 8.261, 21.273], [-3.432, 0.726, 21.38], [-0.812, 3.693, 21.939], [-4.664, -1.475, 21.777], [-0.989, 1.076, 22.174], [-4.733, 2.413, 22.712], [-3.042, 4.728, 22.711], [-4.891, -3.627, 23.693], [-2.59, -1.138, 23.624], [-5.684, -0.496, 24.228], [-2.185, 2.556, 24.2], [-4.022, -2.031, 25.911], [-0.62, 0.434, 24.96], [-4.788, 2.115, 25.357], [-1.562, 4.584, 26.119]]}, "structure_relaxed_in_r2scan": {"lattice_angstrom": [[-1.594, 8.284, 0.0], [-6.377, -5.523, 0.0], [0.48, -0.331, 40.2]], "species": ["Ga", "Ga", "Ga", "Ga", "Ga", "Mg", "Mg", "Mg", "Mg", "Mg", "N", "N", "N", "N", "N", "N", "N", "Ga", "Ga", "Ga", "Ga", "Ga", "Ga", "Ga", "N", "N", "N", "N", "N", "N", "N", "Ga", "Ga", "Ga", "Ga", "Ga", "Ga", "Ga", "N", "N", "N", "N", "N", "N", "N", "Ga", "Ga", "Ga", "Ga", "Ga", "Ga", "Ga", "N", "N", "N", "N", "N", "N", "N", "Ga", "Ga", "Ga", "Ga", "Ga", "Ga", "Ga", "N", "N", "N", "N", "N", "N", "N", "Ga", "Ga", "Ga", "Ga", "Ga", "Ga", "Ga", "N", "N", "N", "N", "N", "N", "N", "Ga", "Ga", "Ga", "Ga", "Ga", "Ga", "Ga", "N", "N", "N", "N", "N", "N", "N", "Ga", "Ga", "Ga", "Ga", "Ga", "Ga", "Ga", "N", "N", "Ga", "N", "Ga", "Ga", "N", "Ga", "N", "N", "Ga", "Ga", "N", "Ga", "Mg", "N", "N", "N", "N", "Ga", "Ga", "Ga", "Ga", "N", "Mg", "Ga", "N", "N", "Mg", "Mg", "Mg", "Ga", "Ga", "Ga", "Ga", "Ga", "Ga", "Ga", "Ga", "Mg", "Mg", "Mg", "Mg", "Ga", "Ga", "Ga", "Ga", "Ga", "Ga", "Ga", "Ga", "Mg", "Mg", "Mg", "Mg", "Ga", "Ga", "Ga", "Ga", "Ga", "Ga", "Ga", "Ga", "Mg", "Mg", "Mg", "Mg", "Ga", "Ga", "Ga", "Ga"], "cartesian_positions_angstrom": [[-6.507, -6.145, -16.492], [-3.291, -3.504, -14.4], [-7.362, -2.184, -14.217], [-6.517, -6.186, -13.854], [-3.931, 0.739, -14.205], [-3.199, 3.671, -12.214], [-1.63, 1.01, -12.17], [-6.4, 0.092, -12.782], [-3.133, -1.826, -12.146], [-6.367, 3.721, -12.149], [-3.08, -0.062, -10.784], [-3.231, 5.498, -10.757], [-1.7, 2.726, -10.758], [-4.714, -2.772, -10.752], [-4.791, 2.843, -10.765], [-6.342, -5.379, -10.726], [-6.372, 0.026, -10.725], [-1.586, 4.614, -10.111], [-1.479, -0.935, -10.043], [-3.272, 1.791, -10.045], [-6.385, -3.559, -10.025], [-4.78, -0.899, -10.111], [-4.771, 4.617, -9.922], [-6.375, 1.858, -10.082], [-1.563, -0.917, -8.093], [-1.592, 4.608, -8.132], [-3.208, 1.832, -8.098], [-6.377, -3.637, -8.08], [-4.77, -0.908, -8.133], [-4.776, 4.612, -8.01], [-6.373, 1.857, -8.114], [-1.612, 2.777, -7.473], [-3.176, -0.009, -7.474], [-3.16, 5.533, -7.444], [-6.371, 0.008, -7.492], [0.016, 0.028, -7.47], [-4.784, -2.728, -7.441], [-4.789, 2.754, -7.437], [-4.782, -2.748, -5.494], [-6.374, 0.004, -5.525], [-3.182, 0.0, -5.515], [-4.782, 2.761, -5.492], [0.006, 0.012, -5.512], [-1.6, 2.768, -5.514], [-3.178, 5.529, -5.496], [-6.379, -3.672, -4.872], [-1.586, 4.606, -4.87], [-4.781, -0.909, -4.87], [-6.379, 1.842, -4.871], [-1.587, -0.912, -4.871], [-3.186, 1.841, -4.87], [-4.779, 4.608, -4.87], [-6.377, -3.682, -2.917], [-1.594, 4.602, -2.917], [-4.783, -0.92, -2.917], [-6.377, 1.841, -2.917], [-1.594, -0.92, -2.917], [-3.188, 1.841, -2.917], [-4.783, 4.602, -2.917], [-4.783, -2.761, -2.277], [-6.377, 0.0, -2.277], [-3.188, 0.0, -2.277], [-4.783, 2.761, -2.277], [0.0, 0.0, -2.277], [-1.594, 2.761, -2.277], [-3.188, 5.522, -2.277], [-4.783, -2.761, -0.32], [-6.377, 0.0, -0.32], [-3.188, 0.0, -0.32], [-4.783, 2.761, -0.32], [0.0, 0.0, -0.32], [-1.594, 2.761, -0.32], [-3.188, 5.522, -0.32], [-6.377, -3.682, 0.32], [-1.594, 4.602, 0.32], [-4.783, -0.92, 0.32], [-6.377, 1.841, 0.32], [-1.594, -0.92, 0.32], [-3.188, 1.841, 0.32], [-4.783, 4.602, 0.32], [-6.377, -3.682, 2.277], [-1.594, 4.602, 2.277], [-4.783, -0.92, 2.277], [-6.377, 1.841, 2.277], [-1.594, -0.92, 2.277], [-3.188, 1.841, 2.277], [-4.783, 4.602, 2.277], [-4.783, -2.761, 2.917], [-6.377, 0.0, 2.917], [-3.188, 0.0, 2.917], [-4.783, 2.761, 2.917], [0.0, 0.0, 2.917], [-1.594, 2.761, 2.917], [-3.188, 5.522, 2.917], [-4.765, -2.754, 4.865], [-6.359, 0.006, 4.863], [-3.176, -0.002, 4.874], [-4.774, 2.771, 4.87], [0.015, -0.0, 4.871], [-1.575, 2.766, 4.893], [-3.175, 5.534, 4.867], [-6.332, -3.692, 5.501], [-1.578, 4.636, 5.49], [-4.774, -0.918, 5.527], [-6.364, 1.84, 5.522], [-1.576, -0.915, 5.536], [-3.193, 1.835, 5.482], [-4.767, 4.618, 5.519], [-6.326, -3.678, 7.486], [-4.766, 4.63, 7.453], [-3.163, -0.024, 8.118], [-6.348, 1.833, 7.456], [-6.336, 0.012, 8.176], [-1.553, 2.775, 7.786], [-1.559, -0.924, 7.478], [-6.332, -5.539, 8.184], [-4.767, -0.907, 7.465], [-1.561, 4.627, 7.468], [-4.796, 2.805, 8.088], [-3.172, 5.517, 8.166], [-3.173, 1.851, 7.468], [-4.735, -2.722, 8.189], [-1.502, -0.906, 10.702], [-6.243, -5.52, 10.06], [-3.152, 5.448, 10.072], [-4.741, 2.818, 10.018], [-4.682, -2.66, 10.103], [-4.688, -0.868, 10.853], [-3.161, 1.894, 10.424], [-1.588, 4.76, 10.925], [-6.312, 1.871, 10.754], [-3.166, 0.077, 10.037], [-6.265, -3.687, 10.825], [-4.754, 4.647, 10.77], [-6.343, -0.01, 10.117], [-1.664, 2.799, 11.04], [-3.116, -0.56, 13.346], [-2.219, 2.909, 13.04], [-5.928, -0.277, 13.227], [-4.768, 4.704, 13.473], [-2.096, 8.029, 13.816], [-4.461, 1.558, 14.976], [-6.856, -2.057, 15.151], [-6.044, 2.532, 13.164], [-4.378, -1.908, 15.216], [-2.309, 5.6, 13.405], [-1.899, 1.37, 15.218], [-5.182, -4.476, 15.702], [-2.122, -1.028, 16.474], [-7.124, 0.663, 15.889], [-3.31, 4.091, 15.88], [-4.596, -1.588, 17.827], [-1.456, 1.307, 17.805], [-5.112, 2.331, 17.488], [-2.416, 5.534, 18.115], [-4.808, 4.65, 18.589], [-1.221, 7.827, 18.207], [-3.732, 0.628, 18.711], [-0.764, 3.718, 17.71], [-5.776, -3.464, 19.691], [-2.16, -1.262, 20.026], [-6.267, -0.053, 19.786], [-2.706, 3.069, 19.823], [-4.546, 4.603, 21.509], [-1.137, 7.715, 20.865], [-3.742, 0.654, 21.459], [-0.624, 3.419, 21.773], [-4.514, -1.696, 21.758], [-1.251, 0.994, 22.067], [-5.363, 2.356, 22.323], [-2.092, 5.511, 21.973], [-5.095, -3.687, 23.702], [-2.504, -1.501, 23.772], [-5.808, -0.388, 23.883], [-2.781, 2.927, 23.748], [-4.425, -1.916, 25.769], [-1.137, 0.765, 25.063], [-5.218, 2.138, 25.383], [-1.972, 5.032, 25.572]]}}], "notes_on_the_results": {"notes": ["the search could add or remove atoms at the chemical potentials given, as if from a reservoir, and the interface energy includes what that gained; had the two crystals been their only source, with pure elements left over, the same cells would give 1.14 J/m², or less if those elements reacted in turn"]}, "run_times": ["structure search with the learned potential PET-MAD, 2 runs (166 to 179 atoms): 718 to 957 s each on 16 vCPUs (AMD EPYC).", "r²SCAN relaxation in our DFT code, 2 runs (166 to 179 atoms): 616 to 1,302 s each on 16 vCPUs (Intel Xeon).", "r²SCAN single point in our DFT code (166 atoms): 1,514 s on 16 vCPUs (Intel Xeon).", "r²SCAN single point in our DFT code (179 atoms): 1,040 s on 16 vCPUs (Intel Xeon)."]}